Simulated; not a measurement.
{"formula": "ZrAuAl", "space_group": "P-6m2", "property": "optical response and colour of a metal", "method": {"name": "r²SCAN", "program": "dft", "known_error": "In our tests on 21 metals, its reflectance near 633 nm missed the measured one by 4 percentage points in the median, but by 19 to 28 in copper, TiN and AuAl₂, and in an earlier test by 38 in VN."}, "notes": ["The spectrum is that of independent particles, without local fields or spin–orbit coupling. The free electrons' damping isn't calculated, but taken as 0.1 eV. The transitions between bands are smeared by 0.1 eV, and their lifetimes, which would smooth peaks and dips, are left out.", "A reflectance is a flat surface's at normal incidence, and the colour is that of its mirror reflection in daylight. They and ε are means over polarisations. The film is free-standing and has that mean ε, and the sunlight is AM1.5G. The sphere is far smaller than the wavelength, and a value for a range is a mean over photon energy.", "r²SCAN puts the filled d bands of Au too high, so any transitions from them begin too low, in a true metal by some tenths of an eV.", "The lowest plasmon is taken as the first energy at which ε₁ rises through zero with an ε₂ under 2, or under 5 if that zero is sharp. The strongest peak of energy loss can lie far higher. Over 8 eV ε₁ often grazes zero, so the plasmon can be many eV wide, and another zero could have counted. Its energy hasn't been tested against measurement."], "caution": "The crystal's structure or ground state is in some doubt; see the notes after the results.", "values": {"unscreened_plasma_energy_of_free_electrons_eV": 4.26, "least_unscreened_plasma_energy_over_polarisations_eV": 3.71, "polarisation_of_plasmon_and_onset": "along c", "lowest_plasmon_eV": 13.75, "interband_onset_eV": 0.54, "reflectance_percent": {"450 nm": 47, "550 nm": 49, "633 nm": 53, "650 nm": 53}, "permittivity_at_633_nm": {"ε1": 5.9, "ε2": 21}, "interband_ε2": {"0.5 eV": 0.52, "0.75 eV": 6.0, "1 eV": 29, "1.25 eV": 22, "1.5 eV": 18, "2 eV": 20, "3 eV": 12, "5 eV": 9.4}, "colour_CIELAB": {"L*": 76, "a*": 1, "b*": 3, "C*": 3}, "sunlight_absorbed_by_an_opaque_piece_percent": 49, "daylight_through_a_10_nm_film_percent": 24, "width_of_hyperbolic_range_eV": 0.0, "absorption_of_a_small_sphere_in_water_um2_per_um3": {"400 to 700 nm": 14, "700 to 1350 nm": 5.0}, "mean_interband_ε2_from_800_to_2500_nm": 16}, "structure": {"cell": {"a": 4.425, "c": 3.266}, "sites": [["Zr", "1a", 0, 0, 0], ["Au", "1d", "1/3", "2/3", 0.5], ["Al", "1f", "2/3", "1/3", 0.5]], "relaxed_in": "r²SCAN", "starting_structure": "a calculated one from the Open Quantum Materials Database"}, "ground_state": {"method": "r²SCAN", "program": "dft", "energy_above_hull_meV_per_atom": 8, "magnetic_order": "none"}, "notes_on_the_results": {"notes": ["The free electrons' plasma energy is 4.26 eV (3.7 across c and 5.2 along c). The plasmon is given for light polarised along c, where the crystal conducts best. That polarisation's ε₁ first rises through zero at 0.80 eV, but with an ε₂ of 16 that is too damped to count as a plasmon. The lowest zero that is sharp, or has little loss, is the plasmon at 13.75 eV.", "Up to 8 eV, the mean ε₂ of the transitions between bands has local peaks of 31 at 1.1 eV, 21 at 2.0 eV, 15 at 4.4 eV and 11 at 6.0 eV. For light polarised along c, the ε₂ of the transitions between bands first reaches 1 at 0.54 eV. A clear window, in which it stays under 1 just above the plasmon, is looked for only where the plasmon lies under 5 eV.", "At 633 nm, by axis, ε is 10 + 23i across c and −3.3 + 17i along c. Depending on the polarisation, it reflects 52% across c and 55% along c, a contrast of 3 points.", "The absorption of a small sphere of it in water has no strong, clear peak between 0.5 and 5 eV, but rises to 49 μm² per μm³ by 5 eV. The sphere's plasmon needs ε₁ near −3.5 and a small ε₂.", "From 5.26 eV to 5.91 eV, ε₁ is negative for one polarisation and positive for another, and that is the widest of several such stretches. But to count as hyperbolic it has to be larger in size than ε₂ in both, and no such range is 0.05 eV wide. Within that stretch it comes nearest at 5.72 eV, where ε is 1.1 + 10i across c and −2.3 + 10i along c.", "The remaining notes are on the crystal's structure and ground state.", "The crystal lies 8 meV per atom above another structure of this formula, one from Alexandria in space group Pnma."]}, "run_times": {"this_property": ["r²SCAN single point with independent-particle optics (3 atoms, 1,300 k-points, 40 bands, k·p interpolation between the k-points): 35 s on 4 vCPUs (Intel Xeon)."]}}